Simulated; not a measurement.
{"formula": "V2Cr3Si3", "space_group": "Ibam", "property": "Bader charges", "method": {"name": "r²SCAN, with Bader's analysis of the density", "program": "our DFT code", "known_error": "In our tests on over 100 crystals, our DFT code's and VASP's mean charges of an element differed by 0.01 e in the median, and by about 0.3 e at most, in perchlorates, where our DFT code's match a calculation with all the electrons."}, "notes": ["Sites are numbered by element in the order of the structure's list, and are given only where an element's atoms differ by 0.05 e or more.", "A Bader charge is not an oxidation state: in a salt it's usually smaller, and in an alloy it also counts how the atoms share the space.", "Our own script averages the atoms' charges, and gives any maximum of the density on a bond between two like atoms of a non-metal or metalloid to those atoms.", "Electrons between the atoms, as in an electride, count as an atom's unless the density has a maximum there.", "The remaining notes are on the crystal's structure and ground state.", "r²SCAN puts the magnetic metals Cr, Fe and Co too low in energy beside many of their compounds, so one that has been made can seem unstable, most of all where that element is among its competing phases.", "r²SCAN can give a metal moments that are too large, or that the real one lacks, and can choose the wrong order."], "caution": "The crystal's structure or ground state is in some doubt; see the notes after the results.", "values": {"mean_charges_e": {"V": 0.82, "Cr": 0.47, "Si": -1.02}, "charges_of_unlike_sites_e": {"Cr1": 0.38, "Cr2": 0.51, "Si1": -0.95, "Si2": -1.05}, "mean_basin_volumes_Å3": {"V": 10.3, "Cr": 11.1, "Si": 15.9}}, "structure": {"cell": {"a": 9.325, "b": 9.311, "c": 4.683}, "sites": [["V", "8j", 0.223, 0.4247, 0], ["Cr", "4a", 0, 0, 0.25], ["Cr", "8j", 0.0744, 0.7267, 0], ["Si", "4b", 0.5, 0, 0.25], ["Si", "8j", 0.1683, 0.1653, 0]], "relaxed_in": "r²SCAN", "starting_structure": "a calculated one from the Materials Project"}, "ground_state": {"method": "r²SCAN", "program": "our DFT code", "energy_above_hull_meV_per_atom": 15, "magnetic_order": "antiferromagnetic"}, "notes_on_the_results": {"notes": ["The remaining notes are on the crystal's structure and ground state.", "In its magnetic order, a distortion shifts atoms by up to 0.03 Å, which is averaged out in the structure that is given."]}, "run_times": {"this_property": ["Our DFT code, r²SCAN single point with Bader charges (16 atoms, 540 k-points, spin-polarised): 3.3 min on 16 vCPUs (AMD EPYC)."]}}